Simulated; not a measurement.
{"formula": "CuFeS2", "space_group": "I-42d", "property": "relaxed structure and ground state", "method": {"name": "PBEsol", "program": "VASP 6.6.1", "in_general": "The crystal is relaxed with density functional theory in VASP, a plane-wave PAW code, using PBEsol, a GGA functional, with spin. DFT starts from a learned potential's guess (PET-MAD or PET-OMat) where that lies near the starting structure, and from the starting structure too where the guess goes far. A few collinear magnetic orders are tried wherever a moment survives, and the relaxation keeps the starting symmetry unless such an order lowers it. All this is at 0 K, for perfectly ordered crystals, without zero-point energy, spin–orbit coupling, a Hubbard U or long-range dispersion forces. VASP gives the energies, forces and stresses, and our own optimiser moves the atoms and the cell, with the stress corrected for the finite cutoff.", "caveats": ["The ground state's runs didn't search the filling of the open d or f shell, so a state of lower energy, perhaps with a gap, may have been missed."]}, "values": {"volume_Å3_per_atom": 16.91, "density_g_per_cm3": 4.51, "formation_energy_eV_per_atom": -0.365, "band_gap_eV": 0.0, "magnetic_order": "antiferromagnetic", "net_spin_moment_μB_per_formula_unit": 0.0, "largest_atomic_spin_moment_μB": 2.67}, "structure": {"cell": {"a": 5.16, "c": 10.162}, "sites": [["Cu", "4a", 0, 0, 0], ["Fe", "4b", 0, 0, 0.5], ["S", "8d", 0.2608, 0.25, 0.125]], "relaxed_in": "PBEsol", "starting_structure": "a measured one from the Crystallography Open Database", "before_relaxation": {"space_group": "I-42d", "cell": {"a": 5.289, "c": 10.422}, "sites": [["Cu", "4a", 0, 0, 0], ["Fe", "4b", 0, 0, 0.5], ["S", "8d", 0.2574, 0.25, 0.125]]}}, "measured": ["Measured at an unlisted temperature: a = 5.289 Å and c = 10.422 Å (Elliot, Acta Crystallographica B, 2010; COD 2104742). The relaxed volume is 7.2% smaller. In the measured cell, the relaxed fractional coordinates put every atom within 0.02 Å of its measured place."], "notes_on_the_results": {"notes": ["Relaxed CuFeS₂: space group I-42d, 8 atoms in the primitive cell, 16.91 Å³ per atom, 4.51 g/cm³", "Neighbours: Cu has 4 S at 2.26 Å [CuS₄ tetrahedron]. Fe has 4 S at 2.19 Å [FeS₄ tetrahedron]. S has 2 Fe at 2.19 Å and 2 Cu at 2.26 Å. The shortest Cu–Cu distance is 3.62 Å, Cu–Fe 3.62 Å and Fe–Fe 3.62 Å.", "Formation energy: −0.365 eV per atom, from fcc Cu (space group Fm-3m), hcp Fe (space group P6_3/mmc, antiferromagnetic in PBEsol, unlike the real metal; PBEsol puts this form 36 meV per atom lower than bcc Fe) and orthorhombic S₈ (space group Fddd).", "Magnetism: antiferromagnetic, with no net moment. Spins are opposed in all of the Fe–Fe pairs at 3.62 Å and in none at 5.16 Å. The spins form alternating (001) layers, 2.5 Å apart. The moments within atomic spheres, whose radii are about 0.4 of each atom's shortest bond and so grow with it, are Fe ±2.67 μB.", "This is the lowest state found from 19 collinear starts. On one structure close to the final one, rougher runs with fewer k-points give the states these energies in meV per Fe, by the share of Fe–Fe pairs that are opposed: this order (all at 3.62 Å and none at 5.16 Å), −369; 3/4 at 3.62 Å and half at 5.16 Å, −278; half at 3.62 Å and all at 5.16 Å, −158; half at 3.62 Å and none at 5.16 Å, −157; parallel (2.1 μB on Fe), 0. With each relaxed and with the full k-points, this state lies 222 meV per Fe below the state without moments. The list leaves out further states, from −60 up.", "Band gap (PBEsol): none, as the valence and conduction bands overlap, by at least 0.20 eV. The density of states at the Fermi level, averaged over about 0.1 eV, is 0.26 per eV per atom."]}, "run_times": {"this_calculation": ["VASP, PBEsol single point, 18 runs (8 atoms): from 22 s (256 k-points, light settings) to 5.9 min (32 k-points, spin-polarised, light settings) on 16 vCPUs, summing to 32 min.", "VASP, PBEsol single point, 11 runs (16 atoms, spin-polarised, light settings): from 1.8 min (100 k-points) to 6.9 min (128 k-points) on 32 vCPUs, summing to 37 min.", "The learned potential PET-OMat, finite-difference Hessian to precondition DFT's relaxation, 6 runs: from 6 s to 10 s (both of those: 8 atoms) on 4 vCPUs, summing to 55 s.", "VASP, PBEsol relaxation, 5 runs (8 atoms, spin-polarised): from 3.2 min (147 k-points, 4 steps) to 12 min (128 k-points, 6 steps) on 16 vCPUs, summing to 30 min.", "VASP, PBEsol relaxation (16 atoms, 72 k-points, spin-polarised, 6 steps): 13 min on 32 vCPUs (Intel Xeon).", "VASP, PBEsol single point with band energies (8 atoms, 400 k-points, bands at 554 k-points, spin-polarised): 7.7 min on 16 vCPUs (AMD EPYC).", "Together these used 46 vCPU-hours."]}}